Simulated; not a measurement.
{"formula": "Y2CoRhO6", "space_group": "P2_1/c", "property": "effective masses", "method": {"name": "r²SCAN+U without spin–orbit coupling or phonons, as the bare bands' conductivity masses, averaged over each edge's carriers at 300 K", "program": "The DFT code and BoltzTraP2 26.3.1"}, "notes": ["A carrier's mass is the harmonic mean over directions.", "The distance to the next band is the least at one k-point, among the states within 0.1 eV of the edge.", "Values are capped at 50 mₑ. A heavier mass is only rough, and the interpolation's noise can make it far too light.", "Coordinates of k are in the reciprocal axes of the conventional cell.", "The remaining notes are on the crystal's structure and ground state.", "In a compound of low-spin Fe, Co or Ni without moments, the gap in r²SCAN+U can be too wide as well as too narrow."], "caution": "Some of these results are doubtful; see the notes after them.", "structure": {"cell": {"a": 5.185, "b": 5.59, "c": 9.139, "beta": 125.08}, "sites": [["Y", "4e", 0.2259, 0.0775, 0.7497], ["Co", "2a", 0, 0, 0], ["Rh", "2d", 0.5, 0, 0.5], ["O", "4e", 0.12, 0.2036, 0.4421], ["O", "4e", 0.2524, 0.6863, 0.4459], ["O", "4e", 0.3574, 0.0393, 0.2422]], "relaxed_in": "r²SCAN+U (U = 2.3 eV on Co)", "starting_structure": "a calculated one from the Alexandria database"}, "values": {"electron_mass_mₑ": 1.8, "electron_masses_by_direction_mₑ": {"along a": 1.2, "along b": 1.2, "normal to the ab plane": "over 50"}, "electron_density_of_states_mass_mₑ": 4.6, "effective_density_of_conduction_states_at_300_K_per_cm3": 2.5e+20, "conduction_bottom_at": "Γ", "distance_to_the_next_conduction_band_eV": 0.0, "hole_mass_mₑ": 3.7, "hole_masses_by_direction_mₑ": {"at 13° from the normal to the ab plane": 2.9, "along b": 3.8, "at 13° from a": 4.8}, "hole_density_of_states_mass_mₑ": 8.5, "effective_density_of_valence_states_at_300_K_per_cm3": 6.2e+20, "valence_top_at": "Γ", "distance_to_the_next_valence_band_eV": 0.0}, "ground_state": {"method": "r²SCAN+U", "program": "dft", "energy_above_hull_meV_per_atom": 24, "magnetic_order": "none"}, "notes_on_the_results": {"notes": ["Electrons, whose edge lies at Γ: 1.20 mₑ along a, 1.21 along b and 81 normal to the ab plane, with a harmonic mean of 1.80. Their density-of-states mass, with all bands and valleys, is 4.64 mₑ. At the edge's own wavevector, the next band lies 0.01 eV higher. Among the states within 0.1 eV of the edge, that vertical distance falls to zero.", "HSE06 puts the valence top at zone-boundary point k = (0.5, 0, −1), so the holes' masses may differ from these.", "The gap of these bands, 1.25 eV, is well under HSE06's with spin–orbit coupling, 2.56, but HSE06 can overstate the gaps of such compounds, so either may be the nearer."], "on_the_method": {"known_error": "We have no test on bands as narrow as its holes', whose masses depend strongly on the functional and the U, and whose real carriers often hop as small polarons."}}, "run_times": {"this_property": ["r²SCAN+U single point with band energies, 5 runs (20 atoms, 200 k-points): from 19 s (bands at 259 k-points) to 32 s (bands at 320 k-points) on 16 vCPUs (AMD EPYC), summing to 2.1 min.", "BoltzTraP2, band interpolation and Boltzmann transport (20 atoms, 10 bands, 596 irreducible k-points): 11 s on 4 vCPUs (AMD EPYC).", "Together these used 35 vCPU-minutes."]}}